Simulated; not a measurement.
{"formula": "Pd(SO4)2", "space_group": "C2/m", "property": "effective masses", "method": {"name": "r²SCAN+rVV10 without spin–orbit coupling or phonons, as the bare bands' conductivity masses, averaged over each edge's carriers at 300 K", "program": "The DFT code and BoltzTraP2 26.3.1"}, "notes": ["A carrier's mass is the harmonic mean over directions.", "The distance to the next band is the least at one k-point, among the states within 0.1 eV of the edge.", "Values are capped at 50 mₑ. A heavier mass is only rough, and the interpolation's noise can make it far too light.", "Coordinates of k are in the reciprocal axes of the conventional cell.", "The remaining notes are on the crystal's structure and ground state.", "In our tests on compounds of Rh, Ir, Pd, Pt or Au with oxygen or a halogen, the gap in r²SCAN+rVV10 was typically 30 to 50% narrower than HSE06's, which may itself be too wide."], "caution": "Some of these results are doubtful; see the notes after them.", "structure": {"cell": {"a": 9.518, "b": 6.59, "c": 4.55, "beta": 100.8}, "sites": [["Pd", "2a", 0, 0, 0], ["S", "4i", 0.1966, 0, 0.6576], ["O", "4i", 0.1748, 0, 0.321], ["O", "4i", 0.3467, 0, 0.7636], ["O", "8j", 0.115, 0.1754, 0.7654]], "relaxed_in": "r²SCAN+rVV10", "starting_structure": "a calculated one from the Alexandria database"}, "values": {"electron_mass_mₑ": 3.9, "electron_masses_by_direction_mₑ": {"at 5° from c": 2.5, "at 5° from the normal to the bc plane": 3.8, "along b": 10}, "electron_density_of_states_mass_mₑ": 3.7, "effective_density_of_conduction_states_at_300_K_per_cm3": 1.8e+20, "conduction_bottom_at": "zone-boundary point k = (1, 0, −0.5)", "distance_to_the_next_conduction_band_eV": 0.3, "hole_mass_mₑ": 7.9, "hole_masses_by_direction_mₑ": {"along c": 2.8, "normal to the bc plane": "over 50", "along b": "over 50"}, "hole_density_of_states_mass_mₑ": 14, "effective_density_of_valence_states_at_300_K_per_cm3": 1.3e+21, "valence_top_at": "Γ", "distance_to_the_next_valence_band_eV": 0.28}, "ground_state": {"method": "r²SCAN+rVV10", "program": "dft", "energy_above_hull_meV_per_atom": 0, "magnetic_order": "none"}, "notes_on_the_results": {"notes": ["Holes, whose edge lies at Γ: 2.75 mₑ along c, 89 normal to the bc plane and 140 along b, with a harmonic mean of 7.86. Their density-of-states mass, with all bands and valleys, is 14.2 mₑ. At the edge's own wavevector, the next band lies 0.72 eV lower. Among the states within 0.1 eV of the edge, that vertical distance falls to about 0.28 eV.", "The gap of these bands, 1.58 eV, is well under HSE06's with spin–orbit coupling, 2.82, so their edges may be other states than the real ones, or have other shapes.", "The remaining notes are on the crystal's structure and ground state.", "The crystal's relaxation moved far from the starting structure.", "Learned potentials relaxed some other structures of this formula and put them higher, and DFT didn't calculate them, so one may still be lower."], "on_the_method": {"known_error": "We have no test on bands as narrow as its electrons' and holes', whose masses depend strongly on the functional, and whose real carriers often hop as small polarons."}}, "run_times": {"this_property": ["r²SCAN+rVV10 single point with band energies, 4 runs (11 atoms, 64 k-points): from 8 s (bands at 116 k-points) to 11 s (bands at 320 k-points) on 16 vCPUs (AMD EPYC), summing to 37 s.", "r²SCAN+rVV10 single point with band energies (11 atoms, 64 k-points, bands at 9 k-points): 10 s on 4 vCPUs (AMD EPYC).", "BoltzTraP2, band interpolation and Boltzmann transport (11 atoms, 4 bands, 388 irreducible k-points): 7 s on 4 vCPUs (Intel Xeon).", "Together these used 11 vCPU-minutes."]}}